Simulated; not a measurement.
{"material": "amorphous In₀.₇Ti₀.₃O₁N₀.₄₃ on 4H-SiC", "family": "amorphous insulators on GaN and silicon carbide", "design": {"channel": "4H-SiC", "host": "In", "guest": "Ti", "share": 0.3, "nitrogen": 0.3}, "what": "one periodic stack of amorphous In₀.₇Ti₀.₃O₁N₀.₄₃ and 4H-SiC(0001), with two interfaces", "formula": "In33Ti14C120H24N23O55Si120", "method": "Quenched from the melt with the learned potential PET-MAD, and partly relaxed in r²SCAN with the channel's inner planes held. The barriers use this stack's line-up, HSE06 edges for the channel, and dielectric-dependent PBE0 edges for the vibrating glass. The channel is two mirrored halves, whose backs are capped with hydrogen and face each other across a gap.", "check_against_measurements": {"summary": "Barriers for holes were compared with 18 photoemission values from three groups, mostly of simple oxides on GaN. A change of insulator within one group's values was 0.63 eV off, against 1.03 eV for predicting no change, but among the metal oxides alone it was hardly better than predicting no change. Barriers for electrons failed the same check (1.6 eV off, no better than no change), and oxynitrides, the interface's own dipole and the other properties are unchecked.", "properties": {"barrier for holes": {"bar": "missed, with an error in a change of 0.63 eV, where 0.5 was allowed and predicting no change gives 1.03", "least_change_taken_as_resolved": "0.65 eV"}}, "failed": {"barrier for electrons": "an error in a change of 1.63 eV, against a bar of 0.50 and 1.60 for predicting no change"}}, "caveats": ["By our own rule, a cell is partly crystallised if its cations' strongest Bragg peak is over half a perfect crystal's. Glassy ones have 0.15 to 0.4 of it, and some lie between.", "The hybrid's gaps of these glasses can miss those of real films by about 2 eV either way. Silica's is 9.9 eV against a measured 8.9 (Afanas'ev and Stesmans, 2000), and MgO's barriers on GaN are 2.3 eV for holes and 0.1 for electrons, against a measured 1.2 and 2.8 (Supardan and colleagues, 2019)."], "caution": "Some of these results are doubtful; see the notes after them.", "quench_ps": 13.8, "partly_crystallised": false, "strongest_bragg_peak_of_the_cations": 0.308, "barriers_ev": {"electrons": -1.357, "holes": 0.666}, "r2scan_gap_at_one_k_point_ev": 0.133, "largest_force_left_ev_angstrom": 0.063, "structure_from_learned_potential": {"lattice_angstrom": [[9.228, 5.328, 0.0], [-9.228, 5.328, 0.0], [0.0, 0.0, 46.938]], "sites_fractional": [["Si", 0.9979, 0.4997, 0.5843], ["Si", 0.1665, 0.8354, 0.5847], ["Si", 0.0, 0.0021, 0.585], ["Si", 0.1648, 0.3349, 0.5847], ["Si", 0.3294, 0.6671, 0.5841], ["Si", 0.3319, 0.1712, 0.5857], ["Si", 0.4963, 0.4996, 0.5841], ["Si", 0.6645, 0.8319, 0.5831], ["Si", 0.4956, 0.0004, 0.5837], ["Si", 0.6652, 0.3386, 0.585], ["Si", 0.8352, 0.6689, 0.5853], ["Si", 0.8246, 0.1612, 0.5853], ["C", 0.1646, 0.6682, 0.5702], ["C", 0.3311, 0.0028, 0.5707], ["C", 0.1648, 0.1682, 0.5706], ["C", 0.3313, 0.502, 0.5704], ["C", 0.497, 0.8334, 0.5703], ["C", 0.4971, 0.3348, 0.5703], ["C", 0.6653, 0.6652, 0.5708], ["C", 0.8325, 0.9991, 0.5704], ["C", 0.6627, 0.1676, 0.5708], ["C", 0.8337, 0.5029, 0.5704], ["C", 0.0003, 0.8358, 0.5711], ["C", 0.9951, 0.3303, 0.5711], ["Si", 0.1662, 0.667, 0.5305], ["Si", 0.3329, 0.0009, 0.5307], ["Si", 0.1663, 0.1669, 0.5308], ["Si", 0.3328, 0.5001, 0.5305], ["Si", 0.4997, 0.8333, 0.5303], ["Si", 0.4993, 0.3333, 0.5307], ["Si", 0.6666, 0.6663, 0.5307], ["Si", 0.8335, 1.0, 0.5306], ["Si", 0.6661, 0.1672, 0.5308], ["Si", 0.8334, 0.5005, 0.5308], ["Si", 0.0002, 0.8338, 0.5309], ["Si", 0.9987, 0.3322, 0.531], ["C", 0.1667, 0.5, 0.5169], ["C", 0.3333, 0.8333, 0.5169], ["C", 0.1667, 1.0, 0.5169], ["C", 0.3333, 0.3333, 0.5169], ["C", 0.5, 0.6667, 0.5169], ["C", 0.5, 0.1667, 0.5169], ["C", 0.6667, 0.5, 0.5169], ["C", 0.8333, 0.8333, 0.5169], ["C", 0.6667, 1.0, 0.5169], ["C", 0.8333, 0.3333, 0.5169], ["C", 0.0, 0.6667, 0.5169], ["C", 0.0, 0.1667, 0.5169], ["Si", 0.1667, 0.5, 0.4766], ["Si", 0.3333, 0.8333, 0.4766], ["Si", 0.1667, 1.0, 0.4766], ["Si", 0.3333, 0.3333, 0.4766], ["Si", 0.5, 0.6667, 0.4766], ["Si", 0.5, 0.1667, 0.4766], ["Si", 0.6667, 0.5, 0.4766], ["Si", 0.8333, 0.8333, 0.4766], ["Si", 0.6667, 1.0, 0.4766], ["Si", 0.8333, 0.3333, 0.4766], ["Si", 0.0, 0.6667, 0.4766], ["Si", 0.0, 0.1667, 0.4766], ["C", 0.1667, 0.6667, 0.4631], ["C", 0.3333, 0.0, 0.4631], ["C", 0.1667, 0.1667, 0.4631], ["C", 0.3333, 0.5, 0.4631], ["C", 0.5, 0.8333, 0.4631], ["C", 0.5, 0.3333, 0.4631], ["C", 0.6667, 0.6667, 0.4631], ["C", 0.8333, 0.0, 0.4631], ["C", 0.6667, 0.1667, 0.4631], ["C", 0.8333, 0.5, 0.4631], ["C", 0.0, 0.8333, 0.4631], ["C", 0.0, 0.3333, 0.4631], ["Si", 0.1667, 0.6667, 0.4229], ["Si", 0.3333, 0.0, 0.4229], ["Si", 0.1667, 0.1667, 0.4229], ["Si", 0.3333, 0.5, 0.4229], ["Si", 0.5, 0.8333, 0.4229], ["Si", 0.5, 0.3333, 0.4229], ["Si", 0.6667, 0.6667, 0.4229], ["Si", 0.8333, 0.0, 0.4229], ["Si", 0.6667, 0.1667, 0.4229], ["Si", 0.8333, 0.5, 0.4229], ["Si", 0.0, 0.8333, 0.4229], ["Si", 0.0, 0.3333, 0.4229], ["C", 1.0, 0.5, 0.4096], ["C", 0.1667, 0.8333, 0.4096], ["C", 0.0, 0.0, 0.4096], ["C", 0.1667, 0.3333, 0.4096], ["C", 0.3333, 0.6667, 0.4096], ["C", 0.3333, 0.1667, 0.4096], ["C", 0.5, 0.5, 0.4096], ["C", 0.6667, 0.8333, 0.4096], ["C", 0.5, 1.0, 0.4096], ["C", 0.6667, 0.3333, 0.4096], ["C", 0.8333, 0.6667, 0.4096], ["C", 0.8333, 0.1667, 0.4096], ["Si", 1.0, 0.5, 0.3693], ["Si", 0.1667, 0.8333, 0.3693], ["Si", 0.0, 0.0, 0.3693], ["Si", 0.1667, 0.3333, 0.3693], ["Si", 0.3333, 0.6667, 0.3693], ["Si", 0.3333, 0.1667, 0.3693], ["Si", 0.5, 0.5, 0.3693], ["Si", 0.6667, 0.8333, 0.3693], ["Si", 0.5, 1.0, 0.3693], ["Si", 0.6667, 0.3333, 0.3693], ["Si", 0.8333, 0.6667, 0.3693], ["Si", 0.8333, 0.1667, 0.3693], ["C", 0.1667, 0.6667, 0.3558], ["C", 0.3333, 0.0, 0.3558], ["C", 0.1667, 0.1667, 0.3558], ["C", 0.3333, 0.5, 0.3558], ["C", 0.5, 0.8333, 0.3558], ["C", 0.5, 0.3333, 0.3558], ["C", 0.6667, 0.6667, 0.3558], ["C", 0.8333, 0.0, 0.3558], ["C", 0.6667, 0.1667, 0.3558], ["C", 0.8333, 0.5, 0.3558], ["C", 0.0, 0.8333, 0.3558], ["C", 0.0, 0.3333, 0.3558], ["H", 0.1667, 0.6667, 0.333], ["H", 0.3333, 0.0, 0.333], ["H", 0.1667, 0.1667, 0.333], ["H", 0.3333, 0.5, 0.333], ["H", 0.5, 0.8333, 0.333], ["H", 0.5, 0.3333, 0.333], ["H", 0.6667, 0.6667, 0.333], ["H", 0.8333, 0.0, 0.333], ["H", 0.6667, 0.1667, 0.333], ["H", 0.8333, 0.5, 0.333], ["H", 0.0, 0.8333, 0.333], ["H", 0.0, 0.3333, 0.333], ["Si", 0.0003, 0.5062, 0.9995], ["Si", 0.1671, 0.8349, 0.0004], ["Si", 0.0021, 0.0013, 0.0002], ["Si", 0.1695, 0.3349, 0.0002], ["Si", 0.3342, 0.6677, 0.9997], ["Si", 0.3328, 0.1659, 0.9999], ["Si", 0.4993, 0.4989, 0.0008], ["Si", 0.67, 0.8341, 0.999], ["Si", 0.4992, 0.9962, 0.001], ["Si", 0.667, 0.3308, 0.9978], ["Si", 0.8297, 0.6632, 0.9995], ["Si", 0.8386, 0.1697, 0.9996], ["C", 0.1685, 0.6691, 0.0133], ["C", 0.3338, 0.0, 0.0135], ["C", 0.1672, 0.1668, 0.0139], ["C", 0.3341, 0.5018, 0.0136], ["C", 0.5023, 0.8317, 0.0134], ["C", 0.5011, 0.3322, 0.0128], ["C", 0.6669, 0.6673, 0.0133], ["C", 0.835, 0.0011, 0.0128], ["C", 0.6684, 0.1656, 0.0125], ["C", 0.8315, 0.4987, 0.013], ["C", 0.9985, 0.832, 0.0128], ["C", 0.0021, 0.3378, 0.0127], ["Si", 0.167, 0.667, 0.0535], ["Si", 0.3333, 0.0001, 0.0537], ["Si", 0.1668, 0.1667, 0.0537], ["Si", 0.3334, 0.5005, 0.0537], ["Si", 0.5006, 0.8327, 0.0536], ["Si", 0.5005, 0.3331, 0.0532], ["Si", 0.6668, 0.667, 0.0535], ["Si", 0.8334, 0.0001, 0.0534], ["Si", 0.6672, 0.167, 0.0532], ["Si", 0.8326, 0.4995, 0.0532], ["Si", 0.9996, 0.8329, 0.0534], ["Si", 0.0002, 0.3343, 0.0533], ["C", 0.1667, 0.5, 0.0669], ["C", 0.3333, 0.8333, 0.0669], ["C", 0.1667, 1.0, 0.0669], ["C", 0.3333, 0.3333, 0.0669], ["C", 0.5, 0.6667, 0.0669], ["C", 0.5, 0.1667, 0.0669], ["C", 0.6667, 0.5, 0.0669], ["C", 0.8333, 0.8333, 0.0669], ["C", 0.6667, 1.0, 0.0669], ["C", 0.8333, 0.3333, 0.0669], ["C", 0.0, 0.6667, 0.0669], ["C", 0.0, 0.1667, 0.0669], ["Si", 0.1667, 0.5, 0.1073], ["Si", 0.3333, 0.8333, 0.1073], ["Si", 0.1667, 1.0, 0.1073], ["Si", 0.3333, 0.3333, 0.1073], ["Si", 0.5, 0.6667, 0.1073], ["Si", 0.5, 0.1667, 0.1073], ["Si", 0.6667, 0.5, 0.1073], ["Si", 0.8333, 0.8333, 0.1073], ["Si", 0.6667, 1.0, 0.1073], ["Si", 0.8333, 0.3333, 0.1073], ["Si", 0.0, 0.6667, 0.1073], ["Si", 0.0, 0.1667, 0.1073], ["C", 0.1667, 0.6667, 0.1207], ["C", 0.3333, 0.0, 0.1207], ["C", 0.1667, 0.1667, 0.1207], ["C", 0.3333, 0.5, 0.1207], ["C", 0.5, 0.8333, 0.1207], ["C", 0.5, 0.3333, 0.1207], ["C", 0.6667, 0.6667, 0.1207], ["C", 0.8333, 0.0, 0.1207], ["C", 0.6667, 0.1667, 0.1207], ["C", 0.8333, 0.5, 0.1207], ["C", 0.0, 0.8333, 0.1207], ["C", 0.0, 0.3333, 0.1207], ["Si", 0.1667, 0.6667, 0.1609], ["Si", 0.3333, 0.0, 0.1609], ["Si", 0.1667, 0.1667, 0.1609], ["Si", 0.3333, 0.5, 0.1609], ["Si", 0.5, 0.8333, 0.1609], ["Si", 0.5, 0.3333, 0.1609], ["Si", 0.6667, 0.6667, 0.1609], ["Si", 0.8333, 0.0, 0.1609], ["Si", 0.6667, 0.1667, 0.1609], ["Si", 0.8333, 0.5, 0.1609], ["Si", 0.0, 0.8333, 0.1609], ["Si", 0.0, 0.3333, 0.1609], ["C", 1.0, 0.5, 0.1742], ["C", 0.1667, 0.8333, 0.1742], ["C", 0.0, 0.0, 0.1742], ["C", 0.1667, 0.3333, 0.1742], ["C", 0.3333, 0.6667, 0.1742], ["C", 0.3333, 0.1667, 0.1742], ["C", 0.5, 0.5, 0.1742], ["C", 0.6667, 0.8333, 0.1742], ["C", 0.5, 1.0, 0.1742], ["C", 0.6667, 0.3333, 0.1742], ["C", 0.8333, 0.6667, 0.1742], ["C", 0.8333, 0.1667, 0.1742], ["Si", 1.0, 0.5, 0.2146], ["Si", 0.1667, 0.8333, 0.2146], ["Si", 0.0, 0.0, 0.2146], ["Si", 0.1667, 0.3333, 0.2146], ["Si", 0.3333, 0.6667, 0.2146], ["Si", 0.3333, 0.1667, 0.2146], ["Si", 0.5, 0.5, 0.2146], ["Si", 0.6667, 0.8333, 0.2146], ["Si", 0.5, 1.0, 0.2146], ["Si", 0.6667, 0.3333, 0.2146], ["Si", 0.8333, 0.6667, 0.2146], ["Si", 0.8333, 0.1667, 0.2146], ["C", 0.1667, 0.6667, 0.228], ["C", 0.3333, 0.0, 0.228], ["C", 0.1667, 0.1667, 0.228], ["C", 0.3333, 0.5, 0.228], ["C", 0.5, 0.8333, 0.228], ["C", 0.5, 0.3333, 0.228], ["C", 0.6667, 0.6667, 0.228], ["C", 0.8333, 0.0, 0.228], ["C", 0.6667, 0.1667, 0.228], ["C", 0.8333, 0.5, 0.228], ["C", 0.0, 0.8333, 0.228], ["C", 0.0, 0.3333, 0.228], ["H", 0.1667, 0.6667, 0.2508], ["H", 0.3333, 0.0, 0.2508], ["H", 0.1667, 0.1667, 0.2508], ["H", 0.3333, 0.5, 0.2508], ["H", 0.5, 0.8333, 0.2508], ["H", 0.5, 0.3333, 0.2508], ["H", 0.6667, 0.6667, 0.2508], ["H", 0.8333, 0.0, 0.2508], ["H", 0.6667, 0.1667, 0.2508], ["H", 0.8333, 0.5, 0.2508], ["H", 0.0, 0.8333, 0.2508], ["H", 0.0, 0.3333, 0.2508], ["O", 0.7242, 0.4528, 0.7929], ["Ti", 0.8624, 0.9724, 0.8366], ["O", 0.0407, 0.0265, 0.8642], ["N", 0.5887, 0.3273, 0.8901], ["N", 0.0081, 0.8738, 0.6812], ["In", 0.4964, 0.6592, 0.939], ["N", 0.14, 0.7713, 0.9047], ["In", 0.6578, 0.1417, 0.9415], ["N", 0.3296, 0.972, 0.6707], ["O", 0.8666, 0.828, 0.9147], ["In", 0.4164, 0.5243, 0.7593], ["O", 0.6457, 0.0139, 0.7527], ["O", 0.0042, 0.5246, 0.9645], ["N", 0.5051, 0.634, 0.7977], ["In", 0.1688, 0.0066, 0.6486], ["In", 0.5748, 0.3265, 0.7068], ["In", 0.1915, 0.6171, 0.8826], ["N", 0.1748, 0.3334, 0.964], ["O", 0.1808, 0.2033, 0.6717], ["In", 0.0324, 0.2419, 0.8796], ["O", 0.1829, 0.8856, 0.8287], ["N", 0.3353, 0.1375, 0.8646], ["Ti", 0.1966, 0.1626, 0.8379], ["Ti", 0.2082, 0.6914, 0.8039], ["O", 0.403, 0.7414, 0.9075], ["N", 0.1749, 0.3504, 0.6208], ["In", 0.0316, 0.3755, 0.9411], ["Ti", 0.4683, 0.9869, 0.6945], ["In", 0.0363, 0.8737, 0.7963], ["O", 0.0016, 0.007, 0.62], ["In", 0.9939, 0.6691, 0.6799], ["O", 0.3169, 0.1592, 0.9652], ["Ti", 0.7223, 0.2921, 0.7775], ["O", 0.8485, 0.7647, 0.8416], ["In", 0.1791, 0.356, 0.7002], ["O", 0.3227, 0.6745, 0.6187], ["O", 0.1803, 0.8453, 0.6194], ["N", 0.6666, 0.352, 0.6202], ["Ti", 0.8587, 0.9676, 0.9351], ["O", 0.8388, 0.6785, 0.6194], ["O", 0.3301, 0.2074, 0.8083], ["O", 0.4443, 0.1083, 0.7295], ["O", 0.9324, 0.9817, 0.7279], ["O", 0.7602, 0.3702, 0.7389], ["O", 0.1955, 0.9841, 0.7633], ["O", 0.3373, 0.5573, 0.7212], ["Ti", 0.3351, 0.833, 0.6453], ["In", 0.359, 0.515, 0.8307], ["In", 0.6923, 0.617, 0.8102], ["O", 0.5432, 0.5068, 0.8496], ["Ti", 0.8289, 0.8743, 0.6935], ["O", 0.7937, 0.4858, 0.6818], ["In", 0.9837, 0.7215, 0.9371], ["O", 0.0304, 0.0642, 0.8117], ["In", 0.7578, 0.8918, 0.7585], ["N", 0.5628, 0.5608, 0.9079], ["O", 0.1653, 0.8373, 0.9652], ["O", 0.4781, 0.0333, 0.9115], ["O", 0.0384, 0.6677, 0.792], ["O", 0.3177, 0.5036, 0.6657], ["O", 0.0406, 0.3864, 0.7291], ["N", 0.6677, 0.3201, 0.9613], ["In", 0.5349, 0.8472, 0.8198], ["In", 0.3545, 0.2044, 0.7635], ["O", 0.7452, 0.9376, 0.8041], ["N", 0.2328, 0.3321, 0.8549], ["In", 0.6738, 0.884, 0.6372], ["O", 0.8492, 0.1733, 0.9641], ["N", 0.324, 0.1872, 0.6218], ["O", 0.3391, 0.6766, 0.9643], ["N", 0.0161, 0.359, 0.6709], ["In", 0.8699, 0.5914, 0.7576], ["O", 0.6805, 0.8369, 0.9635], ["Ti", 0.4994, 0.1376, 0.8781], ["O", 0.6885, 0.7165, 0.6665], ["Ti", 0.4688, 0.9823, 0.7557], ["O", 0.0178, 0.1319, 0.9192], ["N", 0.8686, 0.2787, 0.7912], ["O", 0.3151, 0.2951, 0.9137], ["Ti", 0.3408, 0.3425, 0.6439], ["N", 0.532, 0.0202, 0.8492], ["O", 0.0153, 0.5022, 0.6186], ["In", 0.6803, 0.5227, 0.6459], ["O", 0.7237, 0.0095, 0.9176], ["O", 0.826, 0.0103, 0.6723], ["O", 0.8176, 0.6545, 0.9646], ["O", 0.5196, 0.1454, 0.7835], ["N", 0.2741, 0.6579, 0.8399], ["In", 0.6573, 0.1863, 0.6424], ["N", 0.8334, 0.7537, 0.7754], ["In", 0.4929, 0.6724, 0.6885], ["In", 0.713, 0.6859, 0.8774], ["Ti", 0.1943, 0.1986, 0.943], ["O", 0.4911, 0.4988, 0.619], ["O", 0.3794, 0.8618, 0.7906], ["O", 0.0048, 0.005, 0.9648], ["Ti", 0.1488, 0.4963, 0.6442], ["O", 0.1783, 0.6698, 0.6654], ["O", 0.4968, 0.4995, 0.9662], ["O", 0.6625, 0.7706, 0.72], ["In", 0.0929, 0.914, 0.7246], ["N", 0.4987, 0.8578, 0.6684], ["O", 0.6467, 0.8202, 0.8569], ["O", 0.4869, 0.9879, 0.6185], ["O", 0.2257, 0.3077, 0.758], ["N", 0.0348, 0.6863, 0.7258], ["N", 0.7998, 0.1303, 0.6211], ["In", 0.1421, 0.9102, 0.8729], ["O", 0.4912, 0.3904, 0.6729], ["O", 0.85, 0.107, 0.8563], ["N", 0.0343, 0.4191, 0.8986], ["O", 0.5, 0.3961, 0.7421], ["O", 0.2136, 0.5631, 0.7769], ["N", 0.6399, 0.177, 0.6871], ["In", 0.1921, 0.6309, 0.734], ["In", 0.5754, 0.9195, 0.8846], ["In", 0.8561, 0.327, 0.7012], ["O", 0.3797, 0.8411, 0.7272], ["In", 0.0493, 0.3164, 0.7719], ["O", 0.4913, 0.9823, 0.9662], ["In", 0.3248, 0.8463, 0.9367], ["In", 0.9871, 0.1768, 0.6449], ["Ti", 0.4399, 0.366, 0.8812], ["In", 0.6043, 0.4298, 0.9354], ["In", 0.3987, 0.0567, 0.821]]}, "structure_after_r2scan": {"lattice_angstrom": [[9.228, 5.328, 0.0], [-9.228, 5.328, 0.0], [0.0, 0.0, 46.938]], "sites_fractional": [["Si", 1.0, 0.499, 0.5844], ["Si", 0.1673, 0.8347, 0.5847], ["Si", 0.0016, 0.0016, 0.5848], ["Si", 0.1674, 0.3355, 0.5845], ["Si", 0.3304, 0.6668, 0.584], ["Si", 0.3343, 0.1706, 0.5851], ["Si", 0.4976, 0.5006, 0.5838], ["Si", 0.6663, 0.833, 0.5819], ["Si", 0.4958, 0.9996, 0.5835], ["Si", 0.6646, 0.3356, 0.584], ["Si", 0.8365, 0.6683, 0.5853], ["Si", 0.8259, 0.161, 0.5847], ["C", 0.1649, 0.6673, 0.5705], ["C", 0.3316, 0.0021, 0.5707], ["C", 0.1655, 0.1679, 0.5707], ["C", 0.3326, 0.502, 0.5704], ["C", 0.4977, 0.8336, 0.5706], ["C", 0.4977, 0.3353, 0.5701], ["C", 0.6665, 0.6658, 0.571], ["C", 0.8345, 0.9998, 0.5703], ["C", 0.6632, 0.1667, 0.5707], ["C", 0.8344, 0.5015, 0.5709], ["C", 0.0009, 0.8349, 0.5713], ["C", 0.9963, 0.3298, 0.5712], ["Si", 0.1662, 0.6668, 0.5305], ["Si", 0.333, 0.0008, 0.5305], ["Si", 0.1669, 0.1668, 0.5305], ["Si", 0.333, 0.5002, 0.5304], ["Si", 0.4999, 0.8331, 0.53], ["Si", 0.4996, 0.3333, 0.5302], ["Si", 0.667, 0.6664, 0.5303], ["Si", 0.8342, 1.0, 0.5301], ["Si", 0.6662, 0.1669, 0.5305], ["Si", 0.8337, 0.5001, 0.5306], ["Si", 0.0004, 0.8336, 0.5308], ["Si", 0.9991, 0.3323, 0.5308], ["C", 0.1667, 0.5, 0.5169], ["C", 0.3333, 0.8333, 0.5169], ["C", 0.1667, 1.0, 0.5169], ["C", 0.3333, 0.3333, 0.5169], ["C", 0.5, 0.6667, 0.5169], ["C", 0.5, 0.1667, 0.5169], ["C", 0.6667, 0.5, 0.5169], ["C", 0.8333, 0.8333, 0.5169], ["C", 0.6667, 1.0, 0.5169], ["C", 0.8333, 0.3333, 0.5169], ["C", 0.0, 0.6667, 0.5169], ["C", 0.0, 0.1667, 0.5169], ["Si", 0.1667, 0.5, 0.4766], ["Si", 0.3333, 0.8333, 0.4766], ["Si", 0.1667, 1.0, 0.4766], ["Si", 0.3333, 0.3333, 0.4766], ["Si", 0.5, 0.6667, 0.4766], ["Si", 0.5, 0.1667, 0.4766], ["Si", 0.6667, 0.5, 0.4766], ["Si", 0.8333, 0.8333, 0.4766], ["Si", 0.6667, 1.0, 0.4766], ["Si", 0.8333, 0.3333, 0.4766], ["Si", 0.0, 0.6667, 0.4766], ["Si", 0.0, 0.1667, 0.4766], ["C", 0.1667, 0.6667, 0.4631], ["C", 0.3333, 0.0, 0.4631], ["C", 0.1667, 0.1667, 0.4631], ["C", 0.3333, 0.5, 0.4631], ["C", 0.5, 0.8333, 0.4631], ["C", 0.5, 0.3333, 0.4631], ["C", 0.6667, 0.6667, 0.4631], ["C", 0.8333, 0.0, 0.4631], ["C", 0.6667, 0.1667, 0.4631], ["C", 0.8333, 0.5, 0.4631], ["C", 0.0, 0.8333, 0.4631], ["C", 0.0, 0.3333, 0.4631], ["Si", 0.1667, 0.6667, 0.4229], ["Si", 0.3333, 0.0, 0.4229], ["Si", 0.1667, 0.1667, 0.4229], ["Si", 0.3333, 0.5, 0.4229], ["Si", 0.5, 0.8333, 0.4229], ["Si", 0.5, 0.3333, 0.4229], ["Si", 0.6667, 0.6667, 0.4229], ["Si", 0.8333, 0.0, 0.4229], ["Si", 0.6667, 0.1667, 0.4229], ["Si", 0.8333, 0.5, 0.4229], ["Si", 0.0, 0.8333, 0.4229], ["Si", 0.0, 0.3333, 0.4229], ["C", 1.0, 0.5, 0.4096], ["C", 0.1667, 0.8333, 0.4096], ["C", 0.0, 0.0, 0.4096], ["C", 0.1667, 0.3333, 0.4096], ["C", 0.3333, 0.6667, 0.4096], ["C", 0.3333, 0.1667, 0.4096], ["C", 0.5, 0.5, 0.4096], ["C", 0.6667, 0.8333, 0.4096], ["C", 0.5, 1.0, 0.4096], ["C", 0.6667, 0.3333, 0.4096], ["C", 0.8333, 0.6667, 0.4096], ["C", 0.8333, 0.1667, 0.4096], ["Si", 1.0, 0.5, 0.3693], ["Si", 0.1667, 0.8333, 0.3693], ["Si", 0.0, 0.0, 0.3693], ["Si", 0.1667, 0.3333, 0.3693], ["Si", 0.3333, 0.6667, 0.3693], ["Si", 0.3333, 0.1667, 0.3693], ["Si", 0.5, 0.5, 0.3693], ["Si", 0.6667, 0.8333, 0.3693], ["Si", 0.5, 1.0, 0.3693], ["Si", 0.6667, 0.3333, 0.3693], ["Si", 0.8333, 0.6667, 0.3693], ["Si", 0.8333, 0.1667, 0.3693], ["C", 0.1667, 0.6667, 0.3558], ["C", 0.3333, 0.0, 0.3558], ["C", 0.1667, 0.1667, 0.3558], ["C", 0.3333, 0.5, 0.3558], ["C", 0.5, 0.8333, 0.3558], ["C", 0.5, 0.3333, 0.3558], ["C", 0.6667, 0.6667, 0.3558], ["C", 0.8333, 0.0, 0.3558], ["C", 0.6667, 0.1667, 0.3558], ["C", 0.8333, 0.5, 0.3558], ["C", 0.0, 0.8333, 0.3558], ["C", 0.0, 0.3333, 0.3558], ["H", 0.1667, 0.6667, 0.333], ["H", 0.3333, 0.0, 0.333], ["H", 0.1667, 0.1667, 0.333], ["H", 0.3333, 0.5, 0.333], ["H", 0.5, 0.8333, 0.333], ["H", 0.5, 0.3333, 0.333], ["H", 0.6667, 0.6667, 0.333], ["H", 0.8333, 0.0, 0.333], ["H", 0.6667, 0.1667, 0.333], ["H", 0.8333, 0.5, 0.333], ["H", 0.0, 0.8333, 0.333], ["H", 0.0, 0.3333, 0.333], ["Si", 0.0001, 0.5053, 0.9995], ["Si", 0.1668, 0.834, 0.0004], ["Si", 0.0012, 0.9998, 0.0003], ["Si", 0.1692, 0.334, 0.0005], ["Si", 0.3339, 0.6667, 0.9999], ["Si", 0.3322, 0.165, 0.0], ["Si", 0.4989, 0.4981, 0.0009], ["Si", 0.6695, 0.8332, 0.9992], ["Si", 0.4981, 0.995, 0.001], ["Si", 0.6669, 0.3292, 0.9981], ["Si", 0.8292, 0.6617, 0.9997], ["Si", 0.8375, 0.1679, 0.9997], ["C", 0.1682, 0.6683, 0.0132], ["C", 0.3335, 0.9994, 0.0135], ["C", 0.1666, 0.1657, 0.0139], ["C", 0.3338, 0.501, 0.0137], ["C", 0.5018, 0.831, 0.0134], ["C", 0.5008, 0.3313, 0.0128], ["C", 0.6664, 0.6663, 0.0133], ["C", 0.8347, 0.0001, 0.0129], ["C", 0.6676, 0.1639, 0.0125], ["C", 0.8314, 0.4977, 0.0131], ["C", 0.9981, 0.8309, 0.0127], ["C", 0.0014, 0.3365, 0.0126], ["Si", 0.167, 0.6668, 0.0535], ["Si", 0.3332, 0.9999, 0.0537], ["Si", 0.1666, 0.1665, 0.0538], ["Si", 0.3333, 0.5004, 0.0537], ["Si", 0.5005, 0.8325, 0.0536], ["Si", 0.5004, 0.3328, 0.0533], ["Si", 0.6667, 0.6668, 0.0535], ["Si", 0.8333, 0.9999, 0.0534], ["Si", 0.667, 0.1665, 0.0532], ["Si", 0.8326, 0.4993, 0.0533], ["Si", 0.9994, 0.8326, 0.0534], ["Si", 0.0001, 0.3341, 0.0533], ["C", 0.1667, 0.5, 0.0669], ["C", 0.3333, 0.8333, 0.0669], ["C", 0.1667, 1.0, 0.0669], ["C", 0.3333, 0.3333, 0.0669], ["C", 0.5, 0.6667, 0.0669], ["C", 0.5, 0.1667, 0.0669], ["C", 0.6667, 0.5, 0.0669], ["C", 0.8333, 0.8333, 0.0669], ["C", 0.6667, 1.0, 0.0669], ["C", 0.8333, 0.3333, 0.0669], ["C", 0.0, 0.6667, 0.0669], ["C", 0.0, 0.1667, 0.0669], ["Si", 0.1667, 0.5, 0.1073], ["Si", 0.3333, 0.8333, 0.1073], ["Si", 0.1667, 1.0, 0.1073], ["Si", 0.3333, 0.3333, 0.1073], ["Si", 0.5, 0.6667, 0.1073], ["Si", 0.5, 0.1667, 0.1073], ["Si", 0.6667, 0.5, 0.1073], ["Si", 0.8333, 0.8333, 0.1073], ["Si", 0.6667, 1.0, 0.1073], ["Si", 0.8333, 0.3333, 0.1073], ["Si", 0.0, 0.6667, 0.1073], ["Si", 0.0, 0.1667, 0.1073], ["C", 0.1667, 0.6667, 0.1207], ["C", 0.3333, 0.0, 0.1207], ["C", 0.1667, 0.1667, 0.1207], ["C", 0.3333, 0.5, 0.1207], ["C", 0.5, 0.8333, 0.1207], ["C", 0.5, 0.3333, 0.1207], ["C", 0.6667, 0.6667, 0.1207], ["C", 0.8333, 0.0, 0.1207], ["C", 0.6667, 0.1667, 0.1207], ["C", 0.8333, 0.5, 0.1207], ["C", 0.0, 0.8333, 0.1207], ["C", 0.0, 0.3333, 0.1207], ["Si", 0.1667, 0.6667, 0.1609], ["Si", 0.3333, 0.0, 0.1609], ["Si", 0.1667, 0.1667, 0.1609], ["Si", 0.3333, 0.5, 0.1609], ["Si", 0.5, 0.8333, 0.1609], ["Si", 0.5, 0.3333, 0.1609], ["Si", 0.6667, 0.6667, 0.1609], ["Si", 0.8333, 0.0, 0.1609], ["Si", 0.6667, 0.1667, 0.1609], ["Si", 0.8333, 0.5, 0.1609], ["Si", 0.0, 0.8333, 0.1609], ["Si", 0.0, 0.3333, 0.1609], ["C", 1.0, 0.5, 0.1742], ["C", 0.1667, 0.8333, 0.1742], ["C", 0.0, 0.0, 0.1742], ["C", 0.1667, 0.3333, 0.1742], ["C", 0.3333, 0.6667, 0.1742], ["C", 0.3333, 0.1667, 0.1742], ["C", 0.5, 0.5, 0.1742], ["C", 0.6667, 0.8333, 0.1742], ["C", 0.5, 1.0, 0.1742], ["C", 0.6667, 0.3333, 0.1742], ["C", 0.8333, 0.6667, 0.1742], ["C", 0.8333, 0.1667, 0.1742], ["Si", 1.0, 0.5, 0.2146], ["Si", 0.1667, 0.8333, 0.2146], ["Si", 0.0, 0.0, 0.2146], ["Si", 0.1667, 0.3333, 0.2146], ["Si", 0.3333, 0.6667, 0.2146], ["Si", 0.3333, 0.1667, 0.2146], ["Si", 0.5, 0.5, 0.2146], ["Si", 0.6667, 0.8333, 0.2146], ["Si", 0.5, 1.0, 0.2146], ["Si", 0.6667, 0.3333, 0.2146], ["Si", 0.8333, 0.6667, 0.2146], ["Si", 0.8333, 0.1667, 0.2146], ["C", 0.1667, 0.6667, 0.228], ["C", 0.3333, 0.0, 0.228], ["C", 0.1667, 0.1667, 0.228], ["C", 0.3333, 0.5, 0.228], ["C", 0.5, 0.8333, 0.228], ["C", 0.5, 0.3333, 0.228], ["C", 0.6667, 0.6667, 0.228], ["C", 0.8333, 0.0, 0.228], ["C", 0.6667, 0.1667, 0.228], ["C", 0.8333, 0.5, 0.228], ["C", 0.0, 0.8333, 0.228], ["C", 0.0, 0.3333, 0.228], ["H", 0.1667, 0.6667, 0.2508], ["H", 0.3333, 0.0, 0.2508], ["H", 0.1667, 0.1667, 0.2508], ["H", 0.3333, 0.5, 0.2508], ["H", 0.5, 0.8333, 0.2508], ["H", 0.5, 0.3333, 0.2508], ["H", 0.6667, 0.6667, 0.2508], ["H", 0.8333, 0.0, 0.2508], ["H", 0.6667, 0.1667, 0.2508], ["H", 0.8333, 0.5, 0.2508], ["H", 0.0, 0.8333, 0.2508], ["H", 0.0, 0.3333, 0.2508], ["O", 0.7347, 0.4497, 0.7938], ["Ti", 0.8739, 0.9699, 0.8368], ["O", 0.0502, 0.0278, 0.8642], ["N", 0.593, 0.3244, 0.8916], ["N", 0.012, 0.8684, 0.6811], ["In", 0.4964, 0.6566, 0.9394], ["N", 0.14, 0.7674, 0.905], ["In", 0.6558, 0.139, 0.9412], ["N", 0.3312, 0.969, 0.6711], ["O", 0.8672, 0.8265, 0.915], ["In", 0.4227, 0.5206, 0.7597], ["O", 0.6456, 0.9957, 0.7531], ["O", 0.0039, 0.523, 0.9644], ["N", 0.5142, 0.6341, 0.7979], ["In", 0.17, 0.0035, 0.6484], ["In", 0.5824, 0.3263, 0.707], ["In", 0.1879, 0.6104, 0.883], ["N", 0.1735, 0.331, 0.964], ["O", 0.1878, 0.2018, 0.6714], ["In", 0.0412, 0.2397, 0.8796], ["O", 0.1883, 0.8898, 0.8292], ["N", 0.344, 0.137, 0.8651], ["Ti", 0.2076, 0.1612, 0.8374], ["Ti", 0.2148, 0.6803, 0.8037], ["O", 0.4008, 0.7346, 0.9075], ["N", 0.1786, 0.348, 0.6209], ["In", 0.0277, 0.3706, 0.9416], ["Ti", 0.4705, 0.985, 0.6949], ["In", 0.0448, 0.8711, 0.7959], ["O", 0.0027, 0.006, 0.62], ["In", 0.9979, 0.6639, 0.6795], ["O", 0.3158, 0.1584, 0.9652], ["Ti", 0.7287, 0.2889, 0.7775], ["O", 0.8556, 0.7631, 0.8424], ["In", 0.1847, 0.3518, 0.7005], ["O", 0.3254, 0.6726, 0.6188], ["O", 0.1816, 0.8431, 0.6196], ["N", 0.6532, 0.3424, 0.6201], ["Ti", 0.8574, 0.9659, 0.9353], ["O", 0.8422, 0.6745, 0.6195], ["O", 0.3416, 0.2075, 0.8081], ["O", 0.4524, 0.1045, 0.7298], ["O", 0.9396, 0.9752, 0.7282], ["O", 0.7658, 0.3654, 0.7388], ["O", 0.2035, 0.9799, 0.7629], ["O", 0.3444, 0.555, 0.7214], ["Ti", 0.3381, 0.8314, 0.6452], ["In", 0.3702, 0.5184, 0.8319], ["In", 0.6996, 0.6132, 0.8107], ["O", 0.5502, 0.5029, 0.85], ["Ti", 0.8371, 0.8734, 0.6936], ["O", 0.7954, 0.4826, 0.6811], ["In", 0.9852, 0.7223, 0.9376], ["O", 0.0414, 0.0639, 0.8115], ["In", 0.7649, 0.8821, 0.7585], ["N", 0.5668, 0.56, 0.9085], ["O", 0.1655, 0.8372, 0.9651], ["O", 0.4769, 0.0269, 0.9107], ["O", 0.05, 0.6665, 0.7917], ["O", 0.3219, 0.5009, 0.6656], ["O", 0.045, 0.3798, 0.7292], ["N", 0.6676, 0.3166, 0.9615], ["In", 0.5526, 0.8542, 0.8187], ["In", 0.3637, 0.2004, 0.7631], ["O", 0.7606, 0.935, 0.8037], ["N", 0.2424, 0.3301, 0.8549], ["In", 0.6788, 0.8855, 0.6381], ["O", 0.8475, 0.1701, 0.964], ["N", 0.3288, 0.1868, 0.6216], ["O", 0.338, 0.6737, 0.9644], ["N", 0.022, 0.3579, 0.6712], ["In", 0.8773, 0.5863, 0.7577], ["O", 0.6807, 0.8366, 0.9636], ["Ti", 0.508, 0.1385, 0.878], ["O", 0.6909, 0.7189, 0.6654], ["Ti", 0.4731, 0.9736, 0.756], ["O", 0.0183, 0.129, 0.9193], ["N", 0.8742, 0.2721, 0.7897], ["O", 0.3136, 0.2955, 0.9133], ["Ti", 0.3476, 0.3478, 0.6441], ["N", 0.5405, 0.0173, 0.8485], ["O", 0.0137, 0.4965, 0.6189], ["In", 0.6833, 0.5251, 0.6461], ["O", 0.7235, 0.008, 0.9172], ["O", 0.8337, 0.0115, 0.673], ["O", 0.8159, 0.6506, 0.9645], ["O", 0.5264, 0.1385, 0.7833], ["N", 0.2687, 0.6473, 0.8404], ["In", 0.6535, 0.1784, 0.6425], ["N", 0.8407, 0.7472, 0.7758], ["In", 0.4967, 0.6719, 0.6887], ["In", 0.7165, 0.6826, 0.8777], ["Ti", 0.1943, 0.1981, 0.9433], ["O", 0.4935, 0.4984, 0.6189], ["O", 0.3856, 0.8547, 0.7909], ["O", 0.0038, 0.0032, 0.9648], ["Ti", 0.1507, 0.4945, 0.644], ["O", 0.1837, 0.6668, 0.6653], ["O", 0.4958, 0.4975, 0.9663], ["O", 0.6709, 0.7625, 0.7194], ["In", 0.1024, 0.9086, 0.724], ["N", 0.5025, 0.8566, 0.6684], ["O", 0.649, 0.8154, 0.8569], ["O", 0.4873, 0.9884, 0.6185], ["O", 0.2332, 0.3008, 0.7565], ["N", 0.0393, 0.6798, 0.7255], ["N", 0.7993, 0.1266, 0.6212], ["In", 0.1477, 0.9089, 0.8733], ["O", 0.4953, 0.3901, 0.6731], ["O", 0.8585, 0.1031, 0.8559], ["N", 0.0327, 0.4119, 0.8989], ["O", 0.5115, 0.396, 0.7428], ["O", 0.2208, 0.5528, 0.7769], ["N", 0.643, 0.1751, 0.687], ["In", 0.1949, 0.6233, 0.7341], ["In", 0.5725, 0.9105, 0.8845], ["In", 0.8601, 0.3209, 0.701], ["O", 0.3794, 0.8367, 0.727], ["In", 0.0555, 0.3054, 0.7713], ["O", 0.4906, 0.981, 0.9661], ["In", 0.3244, 0.8415, 0.9371], ["In", 0.9916, 0.1766, 0.6447], ["Ti", 0.4429, 0.3622, 0.8822], ["In", 0.6147, 0.4378, 0.9368], ["In", 0.4043, 0.0502, 0.8207]]}, "definitions": "The barrier for holes is the channel's valence edge less the insulator's, and that for electrons is the insulator's conduction edge less the channel's. By our own rule, the glass's valence edge passes over one filled level for every 20 anions, which in oxides usually puts it 0.2 to 0.7 eV under the highest, and with nitrogen can put it further. Its conduction edge passes over up to as many empty levels that are spread over fewer than ten atoms.", "notes_on_the_results": {"known_limit": "Against 12 measured cases on GaN and SiC, ten of this method's conduction edges were within about 0.8 eV, as often high as low. MgO's was about 3 eV too low, and that of an oxide of Al and Ti 1.5 eV too high. So a change in the barrier for electrons between insulators was no better than predicting none. "}, "run_times": ["r²SCAN and HSE06 on the channel's crystal (8 atoms): 8 s on 16 vCPUs (Intel Xeon).", "melt, quench and vibrations of the glass with PET-MAD, 6 runs (112 atoms): 2,014 to 2,406 s each on 4 vCPUs (AMD EPYC).", "r²SCAN relaxation of the glass in the DFT code, 6 runs (112 atoms): 240 to 973 s each on 16 vCPUs (AMD EPYC, Intel Xeon).", "levels of the glass in the DFT code, once with HSE06 and twice with dielectric-dependent PBE0, 6 runs (112 atoms): 362 to 804 s each on 16 vCPUs (AMD EPYC, Intel Xeon).", "melt and quench of the insulator on the channel with PET-MAD, 10 runs (293 atoms): 785 to 4,073 s each on 16 vCPUs (AMD EPYC, Intel Xeon).", "r²SCAN relaxation of the stack in the DFT code, 10 runs (389 atoms): 314 to 1,133 s each on 16 vCPUs (AMD EPYC, Intel Xeon)."]}